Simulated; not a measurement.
{"formula": "ZnS", "space_group": "P3m1", "property": "second-order optical susceptibility", "method": {"name": "r²SCAN perturbation theory to third order, for the electrons at low frequency with the ions held", "program": "The DFT code, with our own scripts for the figures over directions", "known_error": "In our tests on 17 crystals with gaps over 1.5 eV in r²SCAN, a main entry was typically 15% from the one measured with infrared light and at worst 3 times it, in NaNO₂, and small entries were far rougher."}, "notes": ["The response has local fields but no excitons, and keeps r²SCAN's own gap, which is about 2.7 eV on its k-mesh, though a mesh can miss the band edges.", "d is half of χ⁽²⁾, in Voigt's notation with x along a and z along c. Symmetry, and Kleinman's at low frequency, gives the entries that aren't listed, and all change sign in the inverted crystal.", "A powder's d is Kurtz and Perry's root mean square over orientations, which ignores phase matching. The largest d is a size, without its sign.", "The remaining notes are on the crystal's structure and ground state.", "The gap in r²SCAN is typically 20 to 30% too narrow, by our tests."], "structure": {"cell": {"a": 3.81, "c": 24.91}, "sites": [["Zn", "1a", 0, 0, 0], ["Zn", "1a", 0, 0, 0.2504], ["Zn", "1a", 0, 0, 0.6253], ["Zn", "1b", "1/3", "2/3", 0.1251], ["Zn", "1b", "1/3", "2/3", 0.3755], ["Zn", "1b", "1/3", "2/3", 0.7502], ["Zn", "1c", "2/3", "1/3", 0.5004], ["Zn", "1c", "2/3", "1/3", 0.8751], ["S", "1a", 0, 0, 0.0937], ["S", "1a", 0, 0, 0.3442], ["S", "1a", 0, 0, 0.719], ["S", "1b", "1/3", "2/3", 0.2189], ["S", "1b", "1/3", "2/3", 0.4691], ["S", "1b", "1/3", "2/3", 0.8439], ["S", "1c", "2/3", "1/3", 0.594], ["S", "1c", "2/3", "1/3", 0.9688]], "relaxed_in": "r²SCAN", "starting_structure": "a calculated one from the Materials Project"}, "values": {"powder_d_pm_per_V": 7.33, "largest_d_with_pump_and_harmonic_polarised_alike_pm_per_V": 11.4, "light_polarised_for_that_d": "along c", "d_pm_per_V": {"d33": 11.4, "d22": -6.07, "d31": -5.36}, "refractive_indices_for_light_polarised": {"across c": 2.326, "along c": 2.332}, "miller_ratio_pm_per_V": 0.085}, "measured": ["Measured on ZnS (hexagonal, P63mc): refractive index 2.35 (at 633 nm, in the basal plane).", "Measured on ZnS (wurtzite, P63mc): refractive index 2.358 (at 625 nm, along c).", "Measured on ZnS (P63mc): refractive index 2.368 (single crystal, at 589 nm, in the basal plane, 298 K, uniaxial crystal).", "Measured on ZnS (wurtzite, P63mc): refractive index 2.35 (single crystal, at 671 nm, along c, artificial crystals, microscope).", "Measured on ZnS (hexagonal, P63mc): refractive index 2.36 (at 633 nm, along c)."], "ground_state": {"method": "r²SCAN", "program": "dft", "energy_above_hull_meV_per_atom": 0, "magnetic_order": "none"}, "notes_on_the_results": {"notes": ["Miller's ratio is the powder's d over the cube of the mean linear susceptibility. The run bounds its own numerical error at 0.01 pm/V in an entry of d."]}, "run_times": {"this_property": ["r²SCAN DFPT Raman tensors and χ⁽²⁾ with their ground state (16 atoms, 36 k-points, 162-point k-mesh for the density and further k-points of its own for the field's response): 3.6 min on 16 vCPUs (AMD EPYC)."]}}